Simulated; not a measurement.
{"formula": "Ba2LaNbO6", "space_group": "C2/m", "property": "surface energy and band edges", "of": {"face": "(0 0 1)", "terminations": ["Ba, with 2 O at 0.28 Å beneath it as cut", "O, with La at 1.02 Å beneath it as cut"]}, "method": {"name": "r²SCAN on a slab", "program": "dft"}, "notes": ["The cut breaks 9.4 Ba–O (2.69 to 3.09 Å), 6.2 La–O (2.39 Å) and 3.1 Nb–O (2.00 Å) bonds per nm², besides 12.5 Ba–O (3.39 Å) contacts, for the two new faces together.", "The slab's two sides differ, so its energy and stress are their means, and any pair of numbers is in the order of the terminations.", "The slab is bare and stoichiometric. A learned potential (PET-OMat) chose its cut.", "The remaining notes are on the crystal's structure and ground state.", "In a wide-gap oxide of Ti, V, Nb, Ta, Mo or W, the gap in r²SCAN is typically 0 to 15% below the measured edge of absorption, by our tests."], "caution": "Some of these results are doubtful; see the notes after them.", "values": {"mean_surface_energy_J_per_m2": null, "ionisation_energy_eV": null, "electron_affinity_eV": null}, "structure": {"cell": {"a": 10.529, "b": 6.092, "c": 6.171, "beta": 125.13}, "sites": [["Ba", "4i", 0.2478, 0, 0.7407], ["La", "2a", 0, 0, 0], ["Nb", "2d", 0, 0.5, 0.5], ["O", "4i", 0.2738, 0, 0.2012], ["O", "8j", 0.0402, 0.2687, 0.3152]], "relaxed_in": "r²SCAN", "starting_structure": "a measured one from the Crystallography Open Database", "slab": {"atoms": 40, "thickness_A": 20.2, "surface_cell": {"a": 6.08, "b": 6.08, "gamma": 119.9}}}, "ground_state": {"method": "r²SCAN", "program": "dft", "energy_above_hull_meV_per_atom": 0, "magnetic_order": "none"}, "notes_on_the_results": {"notes": ["As cut, the slab has an electric field inside, from a polar cut or from charge that passes between its sides, and it wasn't relaxed. Another termination of this face needn't have one. Such a field tilts a slab's levels, and makes its energy depend on its thickness. So its figures are unreliable, and none is given as a value."], "on_the_method": {"known_error": "None applies, since it gives no value."}}, "run_times": {"this_property": ["The learned potential PET-OMat, first guess at the structure, which DFT may not use (10 atoms): 8 s on 4 vCPUs (Intel Xeon).", "The learned potential PET-OMat, screening and relaxations of candidate slabs, 3 runs (at most 128 atoms): from 52 s (1 face) to 6.5 min (12 faces) on 16 vCPUs (Intel Xeon), summing to 8.8 min.", "r²SCAN relaxation in a fixed cell, 6 runs (cell with vacuum): from 23 s (30 atoms, 9 k-points, 5 steps) to 59 s (80 atoms, 6 k-points, 9 steps) on 16 vCPUs (AMD EPYC), summing to 4.3 min.", "r²SCAN single point, 11 runs: from 18 s (10 atoms, 1,053 k-points) to 66 s (40 atoms, 81 k-points, cell with vacuum) on 16 vCPUs (AMD EPYC), summing to 5.7 min.", "r²SCAN single point, 6 runs: from 10 s (10 atoms, 80 k-points) to 46 s (40 atoms, 4 k-points, cell with vacuum) on 4 vCPUs (AMD EPYC), summing to 2.0 min.", "r²SCAN single point with band energies, 3 runs (cell with vacuum): from 48 s (50 atoms, 16 k-points, bands at 20 k-points) to 59 s (60 atoms, 12 k-points, bands at 20 k-points) on 16 vCPUs (AMD EPYC), summing to 2.7 min.", "r²SCAN single point with band energies, 2 runs (10 atoms, bands at 1 k-point): 6 s (3×3×3 k-mesh) and 7 s (48 k-points) on 4 vCPUs (AMD EPYC).", "HSE06 single point with band energies (10 atoms, 3×3×3 k-mesh, bands at 6 k-points): 12 s on 16 vCPUs (AMD EPYC).", "HSE06 single point, 3 runs (4 k-points, cell with vacuum): from 6.2 min (30 atoms) to 1.7 h (60 atoms) on 16 vCPUs (AMD EPYC), summing to 2.0 h.", "Together these used 38 vCPU-hours.", "These runs were for 4 cuts of its faces together."]}}